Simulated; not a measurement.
{"material": "amorphous SiO₂/largely crystalline HfO₂ with an oxide layer of 75% La and 25% B", "family": "dipole layers between amorphous silica and largely crystalline hafnia", "design": {"dopant": "B", "codopant": "La", "share": 75}, "added_cations_1e14_per_cm2": {"B": 1.81, "La": 5.44}, "method": "Learned potentials made this structure. NEP89 quenched the two films, and PET-MAD relaxed them, and then, with every mass set to 25 u, melted the middle of the stack at 5000 K, held it at 3200 K for 4.5 ps, cooled it to 1400 K in 9 ps and then to 100 K, and relaxed it. r²SCAN at 500 eV (PAW, Γ point, dipole correction) then relaxed it for up to 12 steps, towards 0.12 eV/Å. Atoms tagged 0 stayed where the potentials put them, and those tagged 2 moved as one body. The undoped stacks' and crystalline oxides' values were calculated beforehand in the DFT code, with the same PAW files. A threshold shift is the vacuum step of a blank, which is the same stack with a layer of HfO₂, less this stack's.", "check_against_measurements": "This method missed its check: for six elements, differences between mean shifts were 0.32 V off, where 0.25 was allowed and predicting no change gives 0.44. That supports a large change's direction, and not its size. The other quantities are unchecked.", "limits": "There is no silicon channel, gate metal or fixed charge, and the layer was put at the interface by hand. The potentials have no explicit long-range electrostatics. PET-MAD's energies favour large dipoles more than r²SCAN's do, so it probably exaggerates differences between layers. The slab's free faces can set its gap. The melt's height is fixed by an assumed volume for each oxide, which the added thickness mostly repeats.", "note": "This is one small glass. Its step scatters from glass to glass by 0.6 to 1.2 V, depending on the layer, so only the mean of many is a prediction. A state's shares are as the DFT code divides it among the atoms, and another division would give other shares.", "zero_of_the_shifts": "The blank only adds HfO₂ to HfO₂, which should shift nothing, yet its vacuum step lies 0.26 ± 0.05 V from that of the stack with no layer, for an unknown cause. So the zero of these shifts is unsure by about that much, and those from the blank were mostly more negative than the measured ones.", "threshold_shift_of_all_cells_V": {"mean": -0.609, "standard_error": 0.068, "cells": 127, "mean_from_the_stack_with_no_layer": -0.345}, "r2SCAN": {"vacuum_step_hafnia_less_silica_eV": -0.023, "slab_gap_eV": 4.196, "highest_filled_state_shares": {"O": 0.95, "Si": 0.0, "Hf": 0.05, "La": 0.0, "B": 0.0}, "lowest_empty_state_shares": {"O": 0.69, "Si": 0.25, "Hf": 0.0, "La": 0.05, "B": 0.0}, "threshold_shift_V": -1.031, "largest_force_left_eV_per_angstrom": 0.116, "dopants": {"B": {"effective_coordination_number": 2.97, "oxygen_bond_angstrom": 1.381, "share_of_its_oxygens_on_Si": 0.33, "share_of_its_oxygens_on_Hf": 0.33}, "La": {"effective_coordination_number": 4.92, "oxygen_bond_angstrom": 2.388, "share_of_its_oxygens_on_Si": 0.13, "share_of_its_oxygens_on_Hf": 0.74}}, "Si_O_Si_bridges": 45, "oxygens_on_one_Si": 6, "O_O_bonds": 0}, "structure_from_the_learned_potentials": {"cell_angstrom": [10.5, 10.5, 29.0], "elements": "O Si O O O Si Si Si Si O O Si O O Si O O Si O O O Si O O O O O Si Si Si O O O O O Si O Si O Si O O O Si Si O O O Si Si O O Si O Si O O O O O O Si O O Si O O O O O O Si Hf O O Hf O Hf O Hf O O Hf O Hf O O O O O Hf Hf Hf O O Hf O O O Hf O Hf O Hf O O O O Hf Hf Hf Hf O Hf O O O Hf O O O O O Hf O Hf O O O O Hf O O O O Hf O O O O O Hf O O O La O O O O La La La O B O La B La O O O O O", "tags": "00010110100001111010110111100011010001011100000110011110100001100101011122221121112222111111222122112222111122111222211221212211111221112122221111111111111111111111", "positions_angstrom": [[9.705, 2.914, 5.123], [5.353, 4.503, 6.534], [2.316, 9.972, 5.647], [6.308, 3.578, 10.4], [0.91, 6.389, 7.463], [8.488, 6.552, 12.151], [4.934, 0.279, 12.748], [0.956, 6.766, 5.864], [2.061, 7.14, 11.397], [6.154, 0.969, 7.729], [7.594, 1.298, 5.561], [10.492, 2.656, 8.273], [0.578, 3.699, 7.178], [7.416, 8.727, 10.088], [5.046, 2.665, 10.871], [1.433, 7.159, 9.9], [2.297, 9.811, 9.8], [9.18, 1.547, 5.899], [4.953, 9.845, 9.826], [6.654, 5.392, 6.154], [1.51, 2.981, 11.203], [3.596, 9.49, 10.681], [1.204, 1.643, 8.651], [7.971, 1.966, 14.045], [8.089, 8.117, 12.545], [5.438, 1.715, 12.121], [1.179, 7.834, 12.562], [7.882, 5.614, 7.16], [3.874, 9.891, 6.184], [2.011, 6.292, 8.649], [9.815, 0.106, 14.006], [6.278, 6.265, 9.74], [5.508, 2.968, 6.016], [2.288, 5.581, 11.83], [10.183, 0.298, 5.55], [0.75, 9.684, 6.113], [4.953, 0.424, 5.481], [7.602, 7.214, 9.476], [9.308, 1.839, 7.498], [2.446, 4.255, 10.868], [0.161, 0.542, 10.451], [3.935, 3.765, 11.272], [0.666, 5.363, 5.041], [6.073, 1.426, 6.163], [3.725, 6.947, 6.346], [9.153, 5.271, 6.315], [5.13, 4.514, 8.155], [2.274, 4.81, 9.335], [0.127, 2.152, 10.9], [10.303, 4.247, 5.856], [4.221, 5.457, 5.889], [9.927, 3.075, 9.727], [1.077, 0.089, 9.116], [8.204, 0.188, 11.892], [6.318, 4.7, 9.246], [3.804, 10.355, 7.748], [9.806, 2.218, 12.278], [2.442, 7.147, 5.41], [4.506, 8.368, 6.109], [0.769, 9.697, 7.746], [0.193, 8.203, 5.647], [7.417, 9.313, 11.635], [5.959, 9.562, 12.306], [7.91, 7.113, 7.81], [4.909, 0.551, 8.698], [3.483, 7.949, 11.24], [7.689, 4.542, 8.381], [4.496, 1.85, 9.572], [3.37, 6.848, 7.943], [3.544, 10.466, 11.963], [8.693, 6.546, 10.52], [8.92, 1.086, 13.089], [0.938, 6.514, 23.521], [0.93, 2.512, 21.952], [0.938, 5.037, 22.137], [4.436, 1.26, 23.533], [9.596, 10.409, 16.672], [2.738, 10.209, 18.598], [2.687, 5.363, 23.953], [0.957, 2.313, 19.808], [6.197, 7.973, 15.04], [6.19, 3.288, 20.162], [6.185, 3.923, 22.427], [6.188, 0.112, 23.959], [0.934, 1.257, 23.532], [7.934, 10.29, 22.138], [8.05, 8.825, 18.24], [6.161, 8.923, 20.23], [2.68, 6.354, 20.064], [0.904, 3.65, 18.317], [4.602, 9.263, 15.756], [4.296, 2.432, 19.823], [7.936, 6.513, 23.523], [4.432, 7.761, 21.945], [0.936, 10.292, 22.131], [9.713, 5.004, 18.456], [2.684, 2.554, 23.907], [7.931, 2.513, 21.947], [0.977, 8.874, 18.32], [9.684, 10.212, 18.676], [6.188, 7.803, 23.9], [7.935, 1.262, 23.531], [4.437, 10.288, 22.144], [2.686, 3.921, 22.431], [9.71, 3.748, 20.284], [2.64, 1.171, 20.061], [4.694, 0.798, 18.724], [4.443, 8.814, 18.062], [6.186, 9.175, 22.428], [9.685, 9.178, 22.417], [6.253, 10.011, 18.472], [2.604, 4.914, 18.497], [10.487, 7.806, 14.642], [4.436, 6.508, 23.528], [2.68, 7.806, 23.898], [9.678, 2.557, 23.909], [7.932, 7.763, 21.938], [0.934, 7.52, 19.864], [4.083, 6.225, 17.968], [9.687, 5.368, 23.951], [4.435, 5.037, 22.138], [1.019, 0.909, 18.183], [9.686, 7.808, 23.888], [4.401, 7.442, 19.693], [4.432, 2.509, 21.948], [2.684, 9.174, 22.423], [3.608, 7.617, 15.096], [4.124, 3.545, 18.185], [8.118, 6.203, 18.076], [9.778, 1.21, 20.054], [7.93, 7.433, 19.74], [9.687, 0.113, 23.949], [6.186, 5.362, 23.951], [9.703, 8.909, 20.287], [6.132, 6.394, 19.79], [8.098, 2.498, 19.817], [2.681, 0.111, 23.952], [0.953, 6.253, 18.239], [7.935, 5.04, 22.136], [0.938, 7.762, 21.934], [6.183, 2.554, 23.902], [9.684, 3.925, 22.432], [7.693, 0.819, 18.844], [9.694, 6.386, 20.042], [4.655, 0.167, 14.306], [6.151, 4.904, 17.835], [6.497, 4.881, 15.47], [2.764, 10.036, 16.464], [6.322, 10.1, 16.487], [10.088, 5.075, 16.293], [5.343, 6.241, 14.115], [8.497, 4.113, 14.616], [1.662, 7.377, 16.261], [7.442, 5.555, 12.84], [0.765, 4.358, 15.968], [2.756, 8.918, 20.217], [8.24, 9.115, 15.417], [0.19, 7.342, 13.401], [0.849, 0.949, 15.717], [2.651, 3.707, 20.29], [9.914, 6.274, 12.907], [0.526, 3.188, 15.282], [8.237, 3.551, 18.12], [2.004, 4.93, 16.228]]}, "structure_after_r2SCAN": {"cell_angstrom": [10.5, 10.5, 29.0], "elements": "O Si O O O Si Si Si Si O O Si O O Si O O Si O O O Si O O O O O Si Si Si O O O O O Si O Si O Si O O O Si Si O O O Si Si O O Si O Si O O O O O O Si O O Si O O O O O O Si Hf O O Hf O Hf O Hf O O Hf O Hf O O O O O Hf Hf Hf O O Hf O O O Hf O Hf O Hf O O O O Hf Hf Hf Hf O Hf O O O Hf O O O O O Hf O Hf O O O O Hf O O O O Hf O O O O O Hf O O O La O O O O La La La O B O La B La O O O O O", "tags": "00010110100001111010110111100011010001011100000110011110100001100101011122221121112222111111222122112222111122111222211221212211111221112122221111111111111111111111", "positions_angstrom": [[9.705, 2.914, 5.123], [5.353, 4.503, 6.534], [2.316, 9.972, 5.647], [6.321, 3.568, 10.387], [0.91, 6.389, 7.463], [8.562, 6.56, 12.075], [4.997, 0.251, 12.716], [0.956, 6.766, 5.864], [2.118, 7.137, 11.368], [6.154, 0.969, 7.729], [7.594, 1.298, 5.561], [10.492, 2.656, 8.273], [0.578, 3.699, 7.178], [7.433, 8.736, 10.025], [5.054, 2.659, 10.849], [1.442, 7.164, 9.89], [2.316, 9.824, 9.796], [9.18, 1.547, 5.899], [4.973, 9.846, 9.807], [6.654, 5.392, 6.154], [1.54, 2.97, 11.175], [3.622, 9.48, 10.666], [1.204, 1.643, 8.651], [8.016, 1.886, 13.993], [8.187, 8.133, 12.452], [5.446, 1.706, 12.085], [1.276, 7.864, 12.534], [7.882, 5.614, 7.16], [3.874, 9.891, 6.184], [2.011, 6.292, 8.649], [9.905, 0.037, 13.819], [6.285, 6.265, 9.738], [5.508, 2.968, 6.016], [2.309, 5.577, 11.8], [10.183, 0.298, 5.55], [0.75, 9.684, 6.113], [4.953, 0.424, 5.481], [7.607, 7.218, 9.456], [9.308, 1.839, 7.498], [2.463, 4.253, 10.847], [0.17, 0.543, 10.44], [3.955, 3.773, 11.236], [0.666, 5.363, 5.041], [6.073, 1.426, 6.163], [3.725, 6.947, 6.346], [9.153, 5.271, 6.315], [5.13, 4.514, 8.155], [2.268, 4.804, 9.313], [0.147, 2.157, 10.883], [10.303, 4.247, 5.856], [4.221, 5.457, 5.889], [9.937, 3.088, 9.719], [1.089, 0.088, 9.119], [8.224, 0.217, 11.775], [6.322, 4.701, 9.249], [3.804, 10.355, 7.748], [9.816, 2.244, 12.248], [2.442, 7.147, 5.41], [4.506, 8.368, 6.109], [0.769, 9.697, 7.746], [0.193, 8.203, 5.647], [7.47, 9.32, 11.569], [6.012, 9.551, 12.227], [7.91, 7.113, 7.81], [4.909, 0.551, 8.698], [3.536, 7.924, 11.163], [7.689, 4.542, 8.381], [4.484, 1.852, 9.553], [3.37, 6.848, 7.943], [3.58, 10.433, 11.963], [8.73, 6.542, 10.44], [8.959, 1.046, 13.013], [1.256, 6.351, 23.298], [1.248, 2.348, 21.73], [1.256, 4.874, 21.914], [4.754, 1.097, 23.311], [9.893, 10.266, 16.479], [3.022, 10.057, 18.408], [3.006, 5.2, 23.73], [1.262, 2.171, 19.585], [6.368, 7.84, 14.883], [6.501, 3.125, 19.926], [6.504, 3.76, 22.204], [6.506, -0.052, 23.737], [1.252, 1.094, 23.31], [8.252, 10.127, 21.916], [8.336, 8.677, 17.999], [6.469, 8.765, 20.01], [3.002, 6.191, 19.847], [1.221, 3.505, 18.084], [4.828, 9.103, 15.622], [4.596, 2.265, 19.611], [8.254, 6.35, 23.301], [4.751, 7.597, 21.723], [1.254, 10.129, 21.909], [10.027, 4.848, 18.255], [3.003, 2.39, 23.685], [8.249, 2.35, 21.725], [1.263, 8.711, 18.124], [9.982, 10.066, 18.476], [6.507, 7.64, 23.678], [8.253, 1.098, 23.309], [4.755, 10.125, 21.922], [3.004, 3.758, 22.209], [10.031, 3.592, 20.059], [2.932, 1.017, 19.855], [4.986, 0.623, 18.548], [4.731, 8.662, 17.831], [6.504, 9.012, 22.206], [10.003, 9.014, 22.195], [6.551, 9.866, 18.276], [2.934, 4.754, 18.27], [10.56, 7.742, 14.574], [4.755, 6.344, 23.306], [2.998, 7.643, 23.676], [9.996, 2.394, 23.687], [8.25, 7.6, 21.716], [1.242, 7.354, 19.661], [4.423, 6.061, 17.757], [10.005, 5.205, 23.728], [4.753, 4.874, 21.915], [1.311, 0.76, 17.979], [10.004, 7.645, 23.666], [4.711, 7.281, 19.479], [4.751, 2.346, 21.725], [3.003, 9.011, 22.201], [3.778, 7.484, 14.918], [4.422, 3.362, 17.967], [8.439, 6.049, 17.871], [10.087, 1.057, 19.847], [8.246, 7.282, 19.522], [10.005, -0.05, 23.726], [6.504, 5.198, 23.729], [9.996, 8.745, 20.063], [6.448, 6.245, 19.601], [8.415, 2.336, 19.602], [3.0, -0.052, 23.729], [1.267, 6.091, 18.044], [8.254, 4.877, 21.913], [1.256, 7.599, 21.712], [6.501, 2.391, 23.68], [10.002, 3.762, 22.21], [7.993, 0.661, 18.643], [10.007, 6.222, 19.841], [4.774, 0.123, 14.269], [6.467, 4.696, 17.733], [6.759, 4.717, 15.368], [2.971, 9.851, 16.287], [6.55, 9.996, 16.297], [10.421, 4.95, 16.071], [5.46, 6.027, 14.099], [8.717, 4.005, 14.502], [1.836, 7.254, 16.09], [7.542, 5.537, 12.742], [1.091, 4.217, 15.749], [3.068, 8.755, 19.999], [8.424, 9.003, 15.297], [0.268, 7.333, 13.321], [1.13, 0.786, 15.497], [2.96, 3.552, 20.064], [10.013, 6.288, 12.77], [0.853, 3.041, 15.081], [8.576, 3.381, 17.898], [2.326, 4.801, 16.003]]}, "run_times": ["melt and quench of 2 cells with the learned potential PET-MAD, 64 runs (164 atoms): 2,073 to 5,187 s each on 4 vCPUs (AMD EPYC, Intel Xeon).", "r²SCAN relaxation, 127 runs (164 atoms): 141 to 1,256 s each on 16 vCPUs (AMD EPYC, Intel Xeon).", "HSE06 single point, 4 runs (164 atoms): 614 to 1,033 s each on 16 vCPUs (Intel Xeon)."]}